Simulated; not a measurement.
{"formula": "LaScO3", "space_group": "R-3c", "property": "band gap under pressure", "method": {"name": "r²SCAN, from cells of slightly less and more volume with the shape and atoms relaxed, at 0 K", "program": "dft", "known_error": "In our tests of r²SCAN on nine mostly stiff crystals without moments, the gap's dE/d ln V was on average 1.0 eV from the measured one and its dE/dP 7 meV per GPa, though a soft crystal's error per GPa can be many times that."}, "notes": ["The remaining notes are on the crystal's structure and ground state.", "The gap in r²SCAN is typically 20 to 30% too narrow, by our tests."], "caution": "Some of these results are doubtful; see the notes after them.", "values": {"gap_slope_with_pressure_meV_per_GPa": 5.4, "gap_slope_with_log_volume_eV": -0.88, "least_direct_gap_slope_with_log_volume_eV": -0.88, "hydrostatic_bulk_modulus_GPa": 162}, "structure": {"cell": {"a": 5.765, "c": 13.853}, "sites": [["La", "6a", 0, 0, 0.25], ["Sc", "6b", 0, 0, 0], ["O", "18e", 0.41, 0, 0.25]], "relaxed_in": "r²SCAN", "starting_structure": "a calculated one from the Open Quantum Materials Database"}, "ground_state": {"method": "r²SCAN", "program": "dft", "energy_above_hull_meV_per_atom": 22, "band_gap_eV": 4.62, "magnetic_order": "none"}, "notes_on_the_results": {"notes": ["With 2% less and more volume (steps of 0.02 in ln V), and the shape and atoms relaxed, the pressure changes by +3.38 and −3.10 GPa, which is a bulk modulus of 162 GPa. Each 1% of volume changes a by 0.27% and c by 0.46%.", "The r²SCAN gap changes by +16 meV when squeezed and by −19 meV when stretched, so dE/d ln V is −0.88 eV and dE/dP is 5.4 meV per GPa.", "The gap stays direct, so the least direct gap has nearly the same slope.", "A small strain leads to a lower energy, so the structure may be unstable, and these results are for it with its symmetry kept.", "A slope of under 1 eV in the volume is within the method's error, so even its sign is unsure.", "The remaining notes are on the crystal's structure and ground state.", "The crystal lies 22 meV per atom above another structure of this formula, a measured one (COD 1532823) in space group Pnma."]}, "run_times": {"this_property": ["r²SCAN relaxation in a fixed cell, 5 runs (10 atoms, 7×7×7 k-mesh): from 5 s (1 step) to 11 s (3 steps) on 16 vCPUs (AMD EPYC), summing to 37 s.", "r²SCAN single point with band energies, 3 runs (10 atoms, 4×4×4 k-mesh, bands at 35 k-points): 7 to 8 s each on 4 vCPUs (AMD EPYC), summing to 22 s.", "Together these used 11 vCPU-minutes."]}}